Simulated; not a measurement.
{"formula": "LaScPt2Si2", "space_group": "P-3m1", "property": "surface energy and work function", "of": {"face": "(1 0 -1 0)", "terminations": ["half a plane of LaSc, with PtSi at 1.24 Å beneath it as cut", "half a plane of LaSc, with PtSi at 1.24 Å beneath it as cut"]}, "method": {"name": "r²SCAN on a slab", "program": "dft", "known_error": "In our r²SCAN tests, work functions were 0.2 eV too low on average and up to 0.7 (37 faces of 16 crystals), and five elements' mean surface energies within 21% of measurement; compounds' are untested."}, "notes": ["The surface stress is rough: in our test on one face of a metal, it went from 0.8 to 1.9 N/m with the mesh and the thickness.", "The cut leaves half of one plane on each side, and a face that ends in a whole plane can have very different values.", "The cut breaks 9.7 La–Pt (3.33 Å), 9.7 La–Si (3.29 Å), 9.7 Sc–Pt (2.84 Å), 9.7 Sc–Si (2.87 Å), 6.4 Pt–Si (2.48 Å) and 3.2 La–Sc (3.61 Å) bonds per nm², for the two new faces together.", "The slab's two sides end in the same planes, but their atoms may lie differently, so its energy and stress are their means, and any pair of numbers has one for each.", "The slab is bare and stoichiometric. A learned potential (PET-OMat) chose its cut and starting positions, from which r²SCAN relaxed it, with its middle held. A reconstruction may have been missed, and no other thickness was tried.", "The values leave out spin–orbit coupling."], "caution": "Some of these results are doubtful; see the notes after them.", "values": {"mean_surface_energy_J_per_m2": 1.85, "work_function_eV": [2.89, 2.81], "mean_tensile_surface_stress_averaged_over_directions_N_per_m": 0.6, "outer_atoms_move_out_from_slab_middle_A": [{"La": -0.27, "Sc": -0.11}, {"La": -0.37, "Sc": -0.19}]}, "structure": {"cell": {"a": 4.298, "c": 7.219}, "sites": [["La", "1a", 0, 0, 0], ["Sc", "1b", 0, 0, 0.5], ["Pt", "2d", "1/3", "2/3", 0.3085], ["Si", "2d", "1/3", "2/3", 0.6999]], "relaxed_in": "r²SCAN", "starting_structure": "a calculated one from the Alexandria database", "slab": {"atoms": 48, "thickness_A": 14.9, "surface_cell": {"a": 4.3, "b": 14.44, "gamma": 90.0}}}, "ground_state": {"method": "r²SCAN", "program": "dft", "energy_above_hull_meV_per_atom": 9, "magnetic_order": "none"}, "notes_on_the_results": {"notes": ["Those differ slightly, which adds to the error of any difference between the runs, and can by itself fail a check.", "Another cut of this face gives 1.82 J/m², as the mean of its two sides.", "Another cut of this face gives 1.89 J/m²."]}, "run_times": {"this_property": ["The learned potential PET-OMat, first guess at the structure, which DFT may not use (6 atoms): 9 s on 4 vCPUs (AMD EPYC).", "The learned potential PET-OMat, screening and relaxations of candidate slabs, 3 runs (at most 112 atoms): from 30 s (1 face) to 3.5 min (12 faces) on 16 vCPUs, summing to 4.9 min.", "r²SCAN relaxation in a fixed cell, 6 runs (cell with vacuum): from 17 s (12 atoms, 81 k-points, 4 steps) to 2.6 min (48 atoms, 27 k-points, 8 steps) on 16 vCPUs (AMD EPYC), summing to 6.1 min.", "r²SCAN single point, 7 runs: from 25 s (12 atoms, 936 k-points) to 1.9 min (24 atoms, 104 k-points, cell with vacuum) on 16 vCPUs, summing to 6.9 min.", "r²SCAN single point, 4 runs: from 28 s (6 atoms, 1,521 k-points) to 2.0 min (6 atoms, 1,872 k-points) on 4 vCPUs (Intel Xeon), summing to 4.5 min.", "r²SCAN single point (24 atoms, 104 k-points, cell with vacuum): 45 s on 16 vCPUs (AMD EPYC).", "Together these used 5.3 vCPU-hours.", "These runs were for 6 cuts of its faces together."]}}